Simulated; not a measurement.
{"formula": "BaCuSeF", "space_group": "P4/nmm", "property": "relaxed structure and ground state", "method": {"name": "optB86b-vdW", "program": "VASP 6.6.1", "in_general": "The crystal is relaxed with density functional theory in VASP, a plane-wave PAW code, using optB86b-vdW, a nonlocal van der Waals functional, with spin. DFT starts from a learned potential's guess (PET-MAD or PET-OMat) where that lies near the starting structure, and from the starting structure too where the guess goes far. A few collinear magnetic orders are tried wherever a moment survives, and the relaxation keeps the starting symmetry unless such an order lowers it. All this is at 0 K, for perfectly ordered crystals, without zero-point energy, spin–orbit coupling or a Hubbard U. VASP gives the energies, forces and stresses, and our own optimiser moves the atoms and the cell, with the stress corrected for the finite cutoff."}, "structure": {"origin_choice": 2, "cell": {"a": 4.22, "c": 9.058}, "sites": [["Ba", "2c", 0.25, 0.25, 0.3277], ["Cu", "2a", 0.75, 0.25, 0], ["Se", "2c", 0.25, 0.25, 0.8446], ["F", "2b", 0.75, 0.25, 0.5]], "relaxed_in": "optB86b-vdW", "starting_structure": "a calculated one from the Materials Project", "before_relaxation": {"space_group": "P4/nmm", "origin_choice": 2, "cell": {"a": 4.264, "c": 9.247}, "sites": [["Ba", "2c", 0.25, 0.25, 0.3276], ["Cu", "2a", 0.75, 0.25, 0], ["Se", "2c", 0.25, 0.25, 0.8488], ["F", "2b", 0.75, 0.25, 0.5]]}}, "values": {"volume_Å3_per_atom": 20.16, "density_g_per_cm3": 6.15, "formation_energy_eV_per_atom": -2.128, "band_gap_eV": 1.45, "least_direct_gap_eV": 1.45, "magnetic_order": "none"}, "notes_on_the_results": {"notes": ["Relaxed BaCuSeF: space group P4/nmm, 8 atoms in the primitive cell, 20.16 Å³ per atom, 6.15 g/cm³", "Neighbours: Ba has 4 F at 2.62 Å and 4 Se at 3.37 Å [BaF₄Se₄ square antiprism]. Cu has 4 Se at 2.54 Å and 4 Cu at 2.98 Å [CuSe₄ tetrahedron]. Se has 4 Cu at 2.54 Å and 4 Ba at 3.37 Å. F has 4 Ba at 2.62 Å. The shortest Ba–Cu distance is 3.64 Å.", "Formation energy: −2.128 eV per atom, from bcc Ba (space group Im-3m), fcc Cu (space group Fm-3m), trigonal Se (space group P3_121) and F₂ molecules.", "Magnetism: no moments survive from a start with parallel spins.", "Band gap (optB86b-vdW): 1.45 eV, direct, at Γ."]}, "run_times": {"this_calculation": ["VASP, optB86b-vdW single point, 2 runs (8 atoms): 50 s (32 k-points, spin-polarised, light settings) and 83 s (128 k-points) on 16 vCPUs.", "The learned potential PET-OMat, finite-difference Hessian to precondition DFT's relaxation (8 atoms): 9 s on 4 vCPUs (AMD EPYC).", "VASP, optB86b-vdW relaxation (8 atoms, 32 k-points, 3 steps): 76 s on 16 vCPUs (Intel Xeon).", "VASP, optB86b-vdW single point with band energies (8 atoms, 64 k-points, bands at 61 k-points): 80 s on 16 vCPUs (Intel Xeon).", "Together these used 78 vCPU-minutes."]}}